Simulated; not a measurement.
{"formula": "Ba2SrTi2O7", "space_group": "I4/mmm", "property": "large polarons", "method": {"name": "r²SCAN, by Fröhlich's model and Feynman's solution of it, from the band masses, the Born charges and the vibrations at Γ", "program": "dft", "known_error": "In our tests on six simple semiconductors and halides, the electrons' coupling lay within 20% of the value that follows from measurements in five (listed by Devreese, arXiv:cond-mat/0004497) and was half of it in CuCl (whose measured phonon we took from memory), and holes, edges of d or f bands and compounds of Pb, Bi or Po weren't tested."}, "notes": ["The remaining notes are on the crystal's structure and ground state.", "The gap in r²SCAN is typically 20 to 30% too narrow, by our tests."], "caution": "Some of these results are doubtful; see the notes after them.", "values": {"electron_frohlich_coupling": null, "electron_polaron_binding_meV": null, "electron_polaron_mass_m_e": null, "hole_frohlich_coupling": null, "hole_polaron_binding_meV": null, "hole_polaron_mass_m_e": null, "mean_longitudinal_polar_phonon_meV": null}, "structure": {"cell": {"a": 3.965, "c": 21.178}, "sites": [["Ba", "4e", 0, 0, 0.1826], ["Sr", "2a", 0, 0, 0], ["Ti", "4e", 0, 0, 0.4075], ["O", "2b", 0, 0, 0.5], ["O", "4e", 0, 0, 0.3149], ["O", "8g", 0, 0.5, 0.0908]], "relaxed_in": "r²SCAN", "starting_structure": "a calculated one, made by putting other elements into a structure from the Materials Project or the Crystallography Open Database and relaxing it with the learned potential PET-OMat"}, "ground_state": {"method": "r²SCAN", "program": "dft", "energy_above_hull_meV_per_atom": 10, "magnetic_order": "none"}, "notes_on_the_results": {"notes": ["A vibration at Γ is imaginary, at 111i cm⁻¹, so the crystal would distort. That vibration's kinetic energy is 57% O and 40% Ti. The model can't be solved with that vibration. ε∞, which doesn't depend on the vibrations, is 5.06."]}, "run_times": {"this_property": ["r²SCAN DFPT Γ-point phonons, permittivity and Born charges with their ground state (12 atoms, 100 k-points, further k-points of its own for the field's response): 41 s on 4 vCPUs (AMD EPYC 9R45).", "r²SCAN single point with band energies, 7 runs (12 atoms, 64 k-points): from 4 s (bands at 3 k-points) to 14 s (bands at 39 k-points) on 4 vCPUs (Intel Xeon), summing to 59 s.", "Together these used 6.7 vCPU-minutes."]}}